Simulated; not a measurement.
{"formula": "Ca3Pd2P3", "space_group": "Cmcm", "property": "orbital make-up of the electronic states", "method": {"name": "r²SCAN, with Löwdin's projections of the states", "program": "our DFT code", "known_error": "In our tests on 61 crystals, our DFT code and VASP agreed within 0.05 eV on a centre and 1 point on a share nine times in ten, but another choice of orbitals often changes a share by 10 to 60% of itself, and typically moves a centre by 0.1 eV, or by 0.3 for an early metal's d and 0.7 for a metal's p."}, "notes": ["Our DFT code projects the states on free atoms' orbitals, made orthogonal by Löwdin's method, and our own script averages over energy, so counts and shares are approximate.", "A shell's centre is the mean energy of the middle 80% of its filled states, over all its element's atoms, and its marks are the means around their 10% and 90% points. Its count includes its share of the bonds, so a formally empty shell has one too.", "Energies are from the Fermi level, and states are counted down to −12 eV, or −17 for P 3p. A shell may have gaps between its marks, so its centre is a mean and needn't be a level. Weight in a distant band can pull a mark far out, and the centre too.", "Densities of states are of both spins, and are converged to about 5%, except beside narrow peaks and in dips. Those at the Fermi level are averaged over about 0.1 eV, so beside a steep edge they take in its tail.", "The rest of the states lies in shells that aren't named, such as most elements' outer s, or in no orbital, as between the atoms. Most metals' empty p shells aren't projected on, so their neighbours' counts and shares take in part of that weight.", "The empty d shell of Ca is projected on for the shares, and not for the counts.", "The d shell of Ca is wide enough to take in part of the neighbours' states, so its weight at the Fermi level can be too high."], "values": {"filled_shells": {"Pd 4d": {"electrons_per_atom": 9.4, "centre_eV": -3.35, "lower_mark_eV": -4.9, "upper_mark_eV": -1.6}, "P 3p": {"electrons_per_atom": 4.3, "centre_eV": -3.14, "lower_mark_eV": -5.8, "upper_mark_eV": -0.7}}, "states_at_the_fermi_level_per_eV_per_atom": 0.3, "mean_states_per_eV_per_atom_in_ranges_from_the_fermi_level": {"−1.5 to 0 eV": 0.49, "−0.3 to 0 eV": 0.37, "0 to 0.3 eV": 0.19, "0 to 1.5 eV": 0.19}, "shares_at_the_fermi_level_percent": {"P 3p": 50, "Pd 4d": 23, "Ca 3d": 21, "the rest": 7}, "states_at_the_fermi_level_per_eV_per_atom_of_its_element": {"Ca 3d": 0.17, "Pd 4d": 0.28, "P 3p": 0.4}}, "structure": {"cell": {"a": 4.141, "b": 10.537, "c": 14.777}, "sites": [["Ca", "4c", 0, 0.0715, 0.25], ["Ca", "8f", 0, 0.3569, 0.0972], ["Pd", "8f", 0, 0.3558, 0.6155], ["P", "4c", 0, 0.7835, 0.25], ["P", "8f", 0, 0.0756, 0.0518]], "relaxed_in": "r²SCAN", "starting_structure": "a calculated one from the Alexandria database"}, "ground_state": {"method": "r²SCAN", "program": "our DFT code", "energy_above_hull_meV_per_atom": 17, "magnetic_order": "none"}, "notes_on_the_results": {"notes": ["Within 1.5 eV of the Fermi level the density of states, per eV and atom and averaged over about 0.1 eV, is highest (0.71) at the lower end of that range. Within 1.5 eV of the Fermi level it is lowest (0.064) at +0.85 eV."]}, "run_times": {"this_property": ["Our DFT code, r²SCAN single point with density of states, 2 runs (16 atoms, 243 k-points, 1,445-point k-mesh for the density of states): 48 to 71 s each on 16 vCPUs (AMD EPYC).", "Of these, the runs added for the analysis of the shells (methods run: r²SCAN) used 19 vCPU-minutes.", "Of these, the runs added for the analysis of the Fermi level (methods run: r²SCAN) used 13 vCPU-minutes.", "A calculation may also rest on runs that weren't added for it."]}}